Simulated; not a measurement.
{"formula": "Ag2AlCr2S6", "space_group": "C2/m", "property": "magnetic ground state among collinear orders", "method": {"name": "r²SCAN", "program": "dft", "known_error": "On metals of V to Ni other than oxides and halides in our tests, it told rightly whether a magnet has a net moment or is an antiferromagnet in 82 of 96, made strong magnets' net moments 14% too large on average, and gave moments to 13 of 22 that have no magnetic order. Its competing phases and elements may have used any of our builds. Put on one zero, their energies agreed within 0.13 meV per atom in nine of ten, but about one magnetic run in fifty ended in another state."}, "notes": ["The moments are spins alone, and a site's is that within a sphere whose radius is about 0.4 of its atom's shortest bond.", "A label such as S1 counts that element's sites, in the structure's order.", "Plain r²SCAN's moments in the antiferromagnetic metals that we tested were about right where the measured ones are large, but 1 to 2 μB too high where those are about 2 μB or less. Plain r²SCAN also gives moments, small or large, to many metals that have no magnetic order."], "caution": "Some of these results are doubtful; see the notes after them.", "structure": {"cell": {"a": 6.083, "b": 10.142, "c": 7.535, "beta": 105.76}, "sites": [["Ag", "4g", 0, 0.1671, 0], ["Al", "2c", 0, 0, 0.5], ["Cr", "4h", 0, 0.3496, 0.5], ["S", "4i", 0.3915, 0, 0.6934], ["S", "8j", 0.1083, 0.1694, 0.3251]], "relaxed_in": "r²SCAN", "starting_structure": "a calculated one from the Alexandria database"}, "values": {"magnetic_order": "antiferromagnetic", "kind_of_order_is_decided_in_this_method": false, "net_moment_μB_per_formula_unit": 0.0, "site_moments_μB": {"Al": [0.04, -0.04], "Cr": [2.48, -2.48], "S1": [0.12, -0.12], "S2": [0.08, -0.08]}, "list_of_orders": [{"order": "the ground state's order (spins opposed in none of the Cr–Cr pairs at 3.05 Å, none at 3.65 Å, none at 7.09 Å and all at 7.53 Å)", "energy_meV_per_magnetic_atom": -0.7}, {"order": "parallel spins", "energy_meV_per_magnetic_atom": 0}, {"order": "spins opposed in none of the Cr–Cr pairs at 3.05 Å, half at 3.65 Å, all at 7.09 Å and none at 7.53 Å", "energy_meV_per_magnetic_atom": 5.5}, {"order": "spins opposed in none of the Cr–Cr pairs at 3.05 Å, half at 3.65 Å, all at 7.09 Å and all at 7.53 Å", "energy_meV_per_magnetic_atom": 5.6}, {"order": "spins opposed in all of the Cr–Cr pairs at 3.05 Å, none at 3.65 Å, all at 7.09 Å and all at 7.53 Å", "energy_meV_per_magnetic_atom": 59}]}, "ground_state": {"method": "r²SCAN", "program": "dft", "energy_above_hull_meV_per_atom": 87}, "notes_on_the_results": {"notes": ["By their coarse meshes of k-points, the list's energies can be several meV off.", "The magnetic order is undecided, since the lowest states are too close to rank with confidence. One of them has a net moment of 5.0 μB per formula unit, and the values are for another. Spins are parallel out to 7.09 Å, and opposed in all of the Cr–Cr pairs at 7.53 Å and in all at 7.59 Å. The spins form alternating (001) layers, 7.3 Å apart.", "This is the lowest state found from 14 collinear starts. The list's distances and energies, per Cr, are from rougher runs with fewer k-points, on the structure relaxed from parallel spins. With the full k-points, and relaxed only where that promised a gain, this state lies 0.7 meV per Cr below parallel spins. Relaxing this order promised next to no gain, so its structure is the one to which the parallel start relaxed. The list leaves out further states, from +7.5 up.", "The ground state's bands, in r²SCAN, touch or overlap only slightly, and that functional can close a real gap."]}}